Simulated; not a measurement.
{"formula": "RbKCrS3", "space_group": "C2/c", "property": "orbital make-up of the electronic states", "method": {"name": "r²SCAN+rVV10, with Löwdin's projections of the states", "program": "our DFT code", "known_error": "In our tests on 61 crystals, our DFT code and VASP agreed within 0.05 eV on a centre and 1 point on a share nine times in ten, but another choice of orbitals often changes a share by 10 to 60% of itself, and typically moves a centre by 0.1 eV, or by 0.3 for an early metal's d and 0.7 for a metal's p."}, "notes": ["Our DFT code projects the states on free atoms' orbitals, made orthogonal by Löwdin's method, and our own script averages over energy, so counts and shares are approximate.", "A shell's centre is the mean energy of the middle 80% of its filled states, over all its element's atoms, and its marks are the means around their 10% and 90% points. Its count includes its share of the bonds, so a formally empty shell has one too.", "Energies are from the valence-band top, and states are counted down to −17 eV. A shell may have gaps between its marks, so its centre is a mean and needn't be a level. Weight in a distant band can pull a mark far out, and the centre too.", "The shares of the highest filled and the lowest empty state are means over any states that are degenerate with them. Those within 0.3 eV can differ, since a flatter band nearby can outweigh that state.", "The rest of the states lies in shells that aren't named, such as most elements' outer s, or in no orbital, as between the atoms. Most metals' empty p shells aren't projected on, so their neighbours' counts and shares take in part of that weight.", "These states are calculated without spin–orbit coupling, which would split Rb 4p.", "The remaining notes are on the crystal's structure and ground state.", "Without a U, the gap in r²SCAN+rVV10 of a compound with moments on an open d shell can be several times too narrow.", "r²SCAN+rVV10 can choose the wrong magnetic order, or give one to a crystal that really has none."], "caution": "The crystal's structure or ground state is in some doubt; see the notes after the results.", "values": {"filled_shells": {"Rb 4p": {"electrons_per_atom": 6.0, "centre_eV": -10.81, "lower_mark_eV": -11.1, "upper_mark_eV": -10.6}, "K 3p": {"electrons_per_atom": 6.0, "centre_eV": -13.52, "lower_mark_eV": -13.7, "upper_mark_eV": -12.9}, "Cr 3d": {"electrons_per_atom": 4.7, "centre_eV": -2.43, "lower_mark_eV": -5.3, "upper_mark_eV": -0.6}, "S 3p": {"electrons_per_atom": 4.8, "centre_eV": -2.23, "lower_mark_eV": -3.8, "upper_mark_eV": -0.5}}, "shares_within_0.3_eV_of_the_valence_band_top_percent": {"S 3p": 76, "Cr 3d": 19, "the rest": 5}, "shares_within_0.3_eV_of_the_conduction_band_bottom_percent": {"Cr 3d": 51, "S 3p": 43, "the rest": 6}, "shares_of_the_highest_filled_state_percent": {"S 3p": 78, "Cr 3d": 19, "the rest": 3}, "shares_of_the_lowest_empty_state_percent": {"Cr 3d": 55, "S 3p": 38, "the rest": 7}, "other_spins_edge_below_the_valence_band_top_eV": 0.09, "other_spins_edge_above_the_conduction_band_bottom_eV": 1.37, "top_and_bottom_have_opposite_spins": false}, "structure": {"cell": {"a": 7.05, "b": 14.393, "c": 6.468, "beta": 106.11}, "sites": [["Rb", "4e", 0, 0.2494, 0.25], ["K", "4e", 0, 0.5981, 0.25], ["Cr", "4e", 0, 0.9581, 0.25], ["S", "4e", 0, 0.8053, 0.25], ["S", "8f", 0.2042, 0.0429, 0.5048]], "relaxed_in": "r²SCAN+rVV10", "starting_structure": "a calculated one from the Alexandria database"}, "ground_state": {"method": "r²SCAN+rVV10", "program": "our DFT code", "energy_above_hull_meV_per_atom": 78, "magnetic_order": "ferromagnetic", "kind_of_order_is_decided_in_this_method": false}, "notes_on_the_results": {"notes": ["The highest energy at which Rb 4p holds most of the states is −10.43 eV, and the next band begins 5.90 eV above that. The highest energy at which K 3p holds most of the states is −13.43 eV, and the next band begins 0.30 eV above that.", "The remaining notes are on the crystal's structure and ground state.", "The magnetic order is undecided, since the lowest states are too close to rank with confidence.", "The gap depends on the order: in r²SCAN+rVV10 and on the same k-points, another state, with opposed spins and no net moment, has a gap that is 0.07 eV wider."]}, "run_times": {"this_property": ["Our DFT code, r²SCAN+rVV10 single point with density of states (12 atoms, 5×5×5 k-mesh, 9×9×9 k-mesh for the density of states, spin-polarised): 2.1 min on 16 vCPUs (Intel Xeon)."]}}